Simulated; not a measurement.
{"formula": "Mg3HfRh4", "space_group": "P4/mmm", "property": "Bader charges", "method": {"name": "r²SCAN, with Bader's analysis of the density", "program": "our DFT code", "known_error": "In our tests on over 100 crystals, our DFT code's and VASP's mean charges of an element differed by 0.01 e in the median, and by about 0.3 e at most, in perchlorates, where our DFT code's match a calculation with all the electrons."}, "notes": ["A Bader charge is not an oxidation state: in a salt it's usually smaller, and in an alloy it also counts how the atoms share the space.", "Our own script averages the atoms' charges, and gives any maximum of the density on a bond between two like atoms of a non-metal or metalloid to those atoms.", "Electrons between the atoms, as in an electride, count as an atom's unless the density has a maximum there.", "The values leave out spin–orbit coupling."], "values": {"mean_charges_e": {"Mg": 1.59, "Hf": 1.63, "Rh": -1.6}, "mean_basin_volumes_Å3": {"Mg": 5.2, "Hf": 12.7, "Rh": 23.5}}, "structure": {"cell": {"a": 4.418, "c": 6.264}, "sites": [["Mg", "1a", 0, 0, 0], ["Mg", "1b", 0, 0, 0.5], ["Mg", "1c", 0.5, 0.5, 0], ["Hf", "1d", 0.5, 0.5, 0.5], ["Rh", "4i", 0, 0.5, 0.2496]], "relaxed_in": "r²SCAN", "starting_structure": "a calculated one from the Open Quantum Materials Database"}, "ground_state": {"method": "r²SCAN", "program": "our DFT code", "energy_above_hull_meV_per_atom": 0, "magnetic_order": "none"}, "run_times": {"this_property": ["Our DFT code, r²SCAN single point with Bader charges (8 atoms, 720 k-points): 21 s on 4 vCPUs (AMD EPYC)."]}}